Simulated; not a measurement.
{"material": "amorphous Be₀.₆Hf₀.₄O₁.₄ on Ge", "family": "amorphous insulators on silicon, germanium and other cubic channels", "design": {"channel": "Ge", "host": "Be", "guest": "Hf", "share": 0.4, "nitrogen": 0}, "what": "one periodic stack of amorphous Be₀.₆Hf₀.₄O₁.₄ and Ge(001), with two interfaces", "formula": "Be36Hf24Ge88O100", "method": "A stack is periodic, with two abrupt interfaces on Ge(001), and has no native oxide, interlayer, hydrogen or fixed charge. The insulator has just enough extra anions to take the electrons of the faces' cut bonds. The insulator was melted and quenched between the faces by the learned potential PET-MAD, with every mass set to 25 u, under restraints that keep the channel whole, its back bonds free of anions, the anions apart and the film unpolarised. Then r²SCAN relaxed it for up to about eight steps at one k-point, with the channel's inner planes held, and lined up the two sides by the potentials at their atoms. The insulator's edges are medians over 6 cells of the glass alone, which PET-MAD quenched and r²SCAN relaxed. They are from PBE0 with 1/ε∞ of exact exchange, in one snapshot of PET-MAD's zero-point and 300 K vibrations. The channel's edges are HSE06's at r²SCAN's lattice, with the valence edge raised as spin–orbit coupling raises r²SCAN's. The code is our DFT code, but for the channel's lattice and spin–orbit shift and the glass's ε∞, which are VASP's.", "check_against_measurements": {"summary": "This method failed its check, against internal photoemission from one group on 12 channels and photoemission from seven groups on silicon. Between channels, a change in the insulator's conduction edge over the channel's valence edge was 0.68 eV off (root mean square), where 0.5 was allowed and predicting no change gives 0.70. A change of insulator was 0.69 eV off for electrons, against 0.64, and 0.87 for holes, against 0.92. Without silica, both were about twice as far off as predicting no change. Against internal photoemission, the conduction edges of insulators other than silica lay 0.5 eV too low on silicon, on average, and 0.5 eV too high on germanium. Barriers for holes were 0.7 eV too high on average, and Al₂O₃'s and HfO₂'s on silicon 0.9 to 2.3 eV too high. Nine of the alloy channels weren't compared, SiGe among them. The channel's gap, which the barrier for electrons subtracts, is unchecked, as are the density, the permittivity and the bonds.", "properties": {}}, "caveats": ["The potential feels no long-range field, and it sets where the ions near the interface end up, and so the interface's dipole. Melting eight pairs again in r²SCAN moved their mean barriers by up to 0.7 eV, and the standard errors leave that out.", "A stack has a gap if r²SCAN gives it over 0.3 eV at its one k-point. The others are averaged in, and the mean is unsound if they are the majority.", "By our own rule, a cell is partly crystallised if its cations' strongest Bragg peak is over half a perfect crystal's. Glassy ones have 0.15 to 0.4 of it, and some lie between.", "The hybrid's gaps of these glasses can miss those of real films by about 2 eV either way. Silica's is 9.9 eV against a measured 8.9 (Afanas'ev and Stesmans, 2000)."], "this_stack": {"electron_barrier_ev": 2.905, "hole_barrier_ev": 3.427, "r2scan_gap_at_one_k_point_ev": 0.827}, "mean_of_all_stacks": {"electron_barrier_ev": 3.262, "hole_barrier_ev": 3.072, "percent_with_a_gap": 90.0}, "partly_crystallised": false, "strongest_bragg_peak_of_the_cations": 0.155, "mean_atom_of_the_channel_faces": {"bonds_to_insulator_anions": 2.188, "bonds_to_insulator_cations": 0.062, "bonds_along_the_face": 0.0, "share_with_under_four_bonds": 0.0}, "largest_force_left_ev_angstrom": 0.048, "quench_ps": 14.4, "structure_from_learned_potential": {"lattice_angstrom": [[11.361, 0.0, 0.0], [0.0, 11.361, 0.0], [0.0, 0.0, 29.597]], "sites_fractional": [["Ge", 0.97, 0.9705, 0.4812], ["Ge", 0.2736, 0.2646, 0.479], ["Ge", 0.9626, 0.4736, 0.4814], ["Ge", 0.2623, 0.7629, 0.4796], ["Ge", 0.4777, 0.9823, 0.4877], ["Ge", 0.7609, 0.2563, 0.4766], ["Ge", 0.4872, 0.4722, 0.4845], ["Ge", 0.7673, 0.7511, 0.4798], ["Ge", 0.1219, 0.3722, 0.4363], ["Ge", 0.378, 0.1194, 0.4333], ["Ge", 0.1169, 0.8702, 0.4333], ["Ge", 0.3809, 0.6201, 0.4355], ["Ge", 0.6236, 0.3722, 0.4317], ["Ge", 0.868, 0.1133, 0.4311], ["Ge", 0.6199, 0.8729, 0.4376], ["Ge", 0.8751, 0.6194, 0.429], ["Ge", 0.9991, 0.2455, 0.3863], ["Ge", 0.2467, 0.9984, 0.3861], ["Ge", 0.0003, 0.7463, 0.3834], ["Ge", 0.2469, 0.5004, 0.387], ["Ge", 0.4994, 0.2462, 0.3846], ["Ge", 0.7413, 0.9937, 0.3847], ["Ge", 0.5008, 0.7473, 0.3863], ["Ge", 0.7445, 0.4983, 0.3834], ["Ge", 0.125, 0.125, 0.3359], ["Ge", 0.375, 0.375, 0.3359], ["Ge", 0.125, 0.625, 0.3359], ["Ge", 0.375, 0.875, 0.3359], ["Ge", 0.625, 0.125, 0.3359], ["Ge", 0.875, 0.375, 0.3359], ["Ge", 0.625, 0.625, 0.3359], ["Ge", 0.875, 0.875, 0.3359], ["Ge", 0.0, 0.0, 0.2879], ["Ge", 0.25, 0.25, 0.2879], ["Ge", 0.0, 0.5, 0.2879], ["Ge", 0.25, 0.75, 0.2879], ["Ge", 0.5, 0.0, 0.2879], ["Ge", 0.75, 0.25, 0.2879], ["Ge", 0.5, 0.5, 0.2879], ["Ge", 0.75, 0.75, 0.2879], ["Ge", 0.125, 0.375, 0.2399], ["Ge", 0.375, 0.125, 0.2399], ["Ge", 0.125, 0.875, 0.2399], ["Ge", 0.375, 0.625, 0.2399], ["Ge", 0.625, 0.375, 0.2399], ["Ge", 0.875, 0.125, 0.2399], ["Ge", 0.625, 0.875, 0.2399], ["Ge", 0.875, 0.625, 0.2399], ["Ge", 0.0, 0.25, 0.1919], ["Ge", 0.25, 0.0, 0.1919], ["Ge", 0.0, 0.75, 0.1919], ["Ge", 0.25, 0.5, 0.1919], ["Ge", 0.5, 0.25, 0.1919], ["Ge", 0.75, 0.0, 0.1919], ["Ge", 0.5, 0.75, 0.1919], ["Ge", 0.75, 0.5, 0.1919], ["Ge", 0.125, 0.125, 0.1439], ["Ge", 0.375, 0.375, 0.1439], ["Ge", 0.125, 0.625, 0.1439], ["Ge", 0.375, 0.875, 0.1439], ["Ge", 0.625, 0.125, 0.1439], ["Ge", 0.875, 0.375, 0.1439], ["Ge", 0.625, 0.625, 0.1439], ["Ge", 0.875, 0.875, 0.1439], ["Ge", 0.0098, 0.9932, 0.0966], ["Ge", 0.2541, 0.2494, 0.0932], ["Ge", 0.0087, 0.4991, 0.0941], ["Ge", 0.2568, 0.7426, 0.0943], ["Ge", 0.5039, 0.9994, 0.0922], ["Ge", 0.7566, 0.244, 0.0974], ["Ge", 0.4977, 0.5012, 0.0953], ["Ge", 0.7545, 0.7506, 0.0937], ["Ge", 0.1497, 0.3934, 0.0449], ["Ge", 0.3803, 0.1247, 0.0431], ["Ge", 0.1408, 0.8743, 0.0469], ["Ge", 0.3693, 0.6127, 0.0422], ["Ge", 0.6254, 0.3662, 0.0542], ["Ge", 0.8935, 0.1278, 0.0521], ["Ge", 0.6369, 0.8787, 0.0425], ["Ge", 0.8866, 0.6274, 0.0463], ["Ge", 0.0294, 0.2498, 0.007], ["Ge", 0.28, 0.9769, 0.994], ["Ge", 0.9992, 0.7716, 0.9983], ["Ge", 0.2735, 0.4827, 0.976], ["Ge", 0.5092, 0.2576, 0.9988], ["Ge", 0.7882, 0.0018, 0.9986], ["Ge", 0.51, 0.7392, 0.9998], ["Ge", 0.7399, 0.5025, 0.0091], ["Be", 0.779, 0.0623, 0.7246], ["O", 0.5463, 0.1594, 0.6627], ["O", 0.8613, 0.1613, 0.7342], ["Hf", 0.51, 0.7775, 0.6235], ["Hf", 0.9622, 0.923, 0.9101], ["Be", 0.9234, 0.7985, 0.5631], ["O", 0.8094, 0.3502, 0.8195], ["O", 0.3664, 0.5383, 0.9295], ["O", 0.6983, 0.0877, 0.599], ["O", 0.0553, 0.5852, 0.6191], ["Hf", 0.1227, 0.4621, 0.8875], ["O", 0.3676, 0.3805, 0.4971], ["O", 0.8272, 0.9093, 0.87], ["O", 0.0712, 0.8599, 0.8596], ["O", 0.7124, 0.642, 0.519], ["O", 0.8388, 0.4868, 0.5992], ["Hf", 0.624, 0.557, 0.7484], ["O", 0.6095, 0.2014, 0.9611], ["Hf", 0.181, 0.7158, 0.6034], ["O", 0.2192, 0.4153, 0.6884], ["O", 0.5298, 0.5072, 0.5401], ["O", 0.2542, 0.072, 0.8566], ["O", 0.9418, 0.4587, 0.8945], ["Be", 0.6896, 0.1627, 0.9217], ["O", 0.8027, 0.2536, 0.9003], ["O", 0.1442, 0.6412, 0.8653], ["Be", 0.416, 0.8399, 0.9291], ["O", 0.796, 0.07, 0.9442], ["O", 0.7305, 0.0175, 0.6803], ["Hf", 0.7594, 0.6261, 0.64], ["O", 0.0507, 0.772, 0.9406], ["Hf", 0.4439, 0.1016, 0.8589], ["O", 0.8084, 0.5217, 0.7661], ["O", 0.5026, 0.7515, 0.5543], ["Hf", 0.398, 0.3538, 0.7754], ["O", 0.6732, 0.5304, 0.6855], ["Be", 0.5572, 0.4698, 0.598], ["Be", 0.036, 0.0835, 0.5693], ["O", 0.6743, 0.3297, 0.726], ["O", 0.0402, 0.0569, 0.5194], ["O", 0.0642, 0.5821, 0.7234], ["O", 0.0953, 0.2201, 0.6772], ["O", 0.4864, 0.8812, 0.7394], ["Be", 0.23, 0.82, 0.7685], ["Be", 0.6052, 0.4652, 0.844], ["Be", 0.16, 0.6894, 0.9229], ["O", 0.1424, 0.1648, 0.982], ["O", 0.3347, 0.8156, 0.6048], ["Be", 0.0617, 0.3157, 0.8215], ["Be", 0.0372, 0.9312, 0.7579], ["O", 0.2424, 0.7122, 0.5366], ["O", 0.9385, 0.2841, 0.9595], ["Hf", 0.8304, 0.3335, 0.7501], ["O", 0.5251, 0.9409, 0.6579], ["Hf", 0.1869, 0.1193, 0.7437], ["O", 0.8637, 0.2522, 0.6316], ["O", 0.0568, 0.4557, 0.8138], ["O", 0.7628, 0.7148, 0.9133], ["O", 0.4956, 0.6796, 0.7703], ["O", 0.4445, 0.4321, 0.632], ["Be", 0.8218, 0.5998, 0.5501], ["Be", 0.7514, 0.795, 0.8738], ["O", 0.2202, 0.9885, 0.9371], ["O", 0.3586, 0.8787, 0.5048], ["Be", 0.8275, 0.1221, 0.6113], ["O", 0.5064, 0.7243, 0.9358], ["Hf", 0.8905, 0.6907, 0.748], ["O", 0.6237, 0.1082, 0.8777], ["O", 0.4236, 0.6694, 0.8547], ["O", 0.602, 0.6093, 0.6038], ["Be", 0.6322, 0.059, 0.6434], ["Be", 0.9602, 0.2675, 0.6698], ["O", 0.2851, 0.5762, 0.6254], ["Be", 0.5832, 0.6368, 0.5503], ["O", 0.0441, 0.0532, 0.7773], ["O", 0.2858, 0.7605, 0.9175], ["Hf", 0.2829, 0.6183, 0.8166], ["O", 0.2726, 0.0885, 0.6801], ["O", 0.0796, 0.9731, 0.66], ["O", 0.1055, 0.282, 0.8678], ["O", 0.929, 0.6786, 0.8191], ["O", 0.4732, 0.4643, 0.7194], ["O", 0.6901, 0.1955, 0.5213], ["O", 0.2941, 0.7109, 0.7339], ["O", 0.8392, 0.1258, 0.8223], ["Hf", 0.4901, 0.8222, 0.8156], ["O", 0.4319, 0.2681, 0.8351], ["Be", 0.9659, 0.5348, 0.5872], ["Be", 0.1266, 0.875, 0.6882], ["Be", 0.1511, 0.6872, 0.7304], ["O", 0.8981, 0.6636, 0.68], ["O", 0.9532, 0.3792, 0.7032], ["Be", 0.64, 0.1032, 0.5531], ["O", 0.4608, 0.6923, 0.68], ["O", 0.004, 0.2694, 0.7788], ["O", 0.1312, 0.7427, 0.6746], ["O", 0.6529, 0.8198, 0.8395], ["O", 0.1662, 0.9104, 0.7371], ["O", 0.2216, 0.3606, 0.932], ["Be", 0.4328, 0.7511, 0.7285], ["Hf", 0.5587, 0.3333, 0.675], ["O", 0.4271, 0.9162, 0.8838], ["O", 0.6817, 0.784, 0.6509], ["O", 0.1473, 0.5647, 0.9481], ["O", 0.5298, 0.0009, 0.8123], ["Be", 0.7858, 0.36, 0.6133], ["O", 0.4443, 0.2438, 0.7269], ["Hf", 0.6534, 0.8753, 0.709], ["O", 0.8841, 0.8437, 0.5112], ["O", 0.7058, 0.556, 0.8531], ["Be", 0.0578, 0.7281, 0.832], ["O", 0.7632, 0.4646, 0.9503], ["O", 0.7234, 0.9803, 0.7613], ["Hf", 0.6487, 0.5909, 0.9206], ["O", 0.2356, 0.3335, 0.6079], ["O", 0.9015, 0.8937, 0.9791], ["Hf", 0.8702, 0.5163, 0.8358], ["O", 0.5506, 0.4482, 0.7981], ["O", 0.3043, 0.8317, 0.8128], ["Hf", 0.3983, 0.3695, 0.8991], ["Be", 0.1837, 0.3167, 0.6555], ["Be", 0.3722, 0.7979, 0.5522], ["O", 0.2392, 0.2023, 0.5289], ["O", 0.9283, 0.0366, 0.5974], ["Be", 0.8141, 0.2399, 0.8488], ["Be", 0.3875, 0.6609, 0.9075], ["Be", 0.3171, 0.4425, 0.6128], ["O", 0.9573, 0.5581, 0.5332], ["O", 0.534, 0.0244, 0.5388], ["O", 0.3704, 0.1917, 0.9142], ["O", 0.039, 0.8307, 0.5885], ["O", 0.9407, 0.8512, 0.7445], ["O", 0.2816, 0.5019, 0.7633], ["O", 0.8643, 0.3606, 0.4992], ["Hf", 0.2421, 0.9047, 0.8731], ["O", 0.4068, 0.884, 0.9796], ["O", 0.3371, 0.0665, 0.7642], ["Be", 0.0294, 0.6302, 0.6696], ["O", 0.8454, 0.7037, 0.5833], ["O", 0.1397, 0.1256, 0.5983], ["O", 0.29, 0.4588, 0.8509], ["Be", 0.0056, 0.9407, 0.6187], ["O", 0.0073, 0.09, 0.9099], ["Be", 0.2132, 0.224, 0.5774], ["Be", 0.8592, 0.3725, 0.9275], ["Be", 0.9377, 0.1391, 0.7809], ["Hf", 0.1844, 0.1712, 0.9147], ["Hf", 0.3412, 0.5549, 0.6915], ["Hf", 0.708, 0.0028, 0.8293], ["Hf", 0.1057, 0.4097, 0.7426], ["Be", 0.1461, 0.0947, 0.6491], ["O", 0.7163, 0.7249, 0.7422], ["O", 0.1348, 0.721, 0.7851], ["O", 0.65, 0.3689, 0.616], ["O", 0.2246, 0.283, 0.7681], ["O", 0.5577, 0.4412, 0.8915], ["O", 0.4224, 0.369, 0.9727], ["Be", 0.897, 0.171, 0.9283], ["O", 0.6284, 0.6084, 0.9907], ["Hf", 0.4309, 0.0663, 0.7051]]}, "structure_after_r2scan": {"lattice_angstrom": [[11.361, 0.0, 0.0], [0.0, 11.361, 0.0], [0.0, 0.0, 29.597]], "sites_fractional": [["Ge", 0.967, 0.9759, 0.4792], ["Ge", 0.2697, 0.2685, 0.4787], ["Ge", 0.9586, 0.485, 0.4802], ["Ge", 0.2602, 0.7704, 0.4784], ["Ge", 0.4739, 0.9883, 0.4858], ["Ge", 0.7627, 0.2601, 0.4774], ["Ge", 0.48, 0.4794, 0.4835], ["Ge", 0.7601, 0.7581, 0.4787], ["Ge", 0.1186, 0.3772, 0.4371], ["Ge", 0.3738, 0.1251, 0.4327], ["Ge", 0.1143, 0.8739, 0.4328], ["Ge", 0.3786, 0.6271, 0.435], ["Ge", 0.6204, 0.3739, 0.4339], ["Ge", 0.8656, 0.1182, 0.4303], ["Ge", 0.6153, 0.8782, 0.4367], ["Ge", 0.8691, 0.6264, 0.4285], ["Ge", 0.9996, 0.2481, 0.3857], ["Ge", 0.247, 0.9994, 0.385], ["Ge", 0.0002, 0.7472, 0.3826], ["Ge", 0.2469, 0.501, 0.3867], ["Ge", 0.5002, 0.2477, 0.3841], ["Ge", 0.7416, 0.9954, 0.3838], ["Ge", 0.5009, 0.7491, 0.385], ["Ge", 0.7429, 0.4974, 0.3835], ["Ge", 0.125, 0.125, 0.3359], ["Ge", 0.375, 0.375, 0.3359], ["Ge", 0.125, 0.625, 0.3359], ["Ge", 0.375, 0.875, 0.3359], ["Ge", 0.625, 0.125, 0.3359], ["Ge", 0.875, 0.375, 0.3359], ["Ge", 0.625, 0.625, 0.3359], ["Ge", 0.875, 0.875, 0.3359], ["Ge", 0.0, 0.0, 0.2879], ["Ge", 0.25, 0.25, 0.2879], ["Ge", 0.0, 0.5, 0.2879], ["Ge", 0.25, 0.75, 0.2879], ["Ge", 0.5, 0.0, 0.2879], ["Ge", 0.75, 0.25, 0.2879], ["Ge", 0.5, 0.5, 0.2879], ["Ge", 0.75, 0.75, 0.2879], ["Ge", 0.125, 0.375, 0.2399], ["Ge", 0.375, 0.125, 0.2399], ["Ge", 0.125, 0.875, 0.2399], ["Ge", 0.375, 0.625, 0.2399], ["Ge", 0.625, 0.375, 0.2399], ["Ge", 0.875, 0.125, 0.2399], ["Ge", 0.625, 0.875, 0.2399], ["Ge", 0.875, 0.625, 0.2399], ["Ge", 0.0, 0.25, 0.1919], ["Ge", 0.25, 0.0, 0.1919], ["Ge", 0.0, 0.75, 0.1919], ["Ge", 0.25, 0.5, 0.1919], ["Ge", 0.5, 0.25, 0.1919], ["Ge", 0.75, 0.0, 0.1919], ["Ge", 0.5, 0.75, 0.1919], ["Ge", 0.75, 0.5, 0.1919], ["Ge", 0.125, 0.125, 0.1439], ["Ge", 0.375, 0.375, 0.1439], ["Ge", 0.125, 0.625, 0.1439], ["Ge", 0.375, 0.875, 0.1439], ["Ge", 0.625, 0.125, 0.1439], ["Ge", 0.875, 0.375, 0.1439], ["Ge", 0.625, 0.625, 0.1439], ["Ge", 0.875, 0.875, 0.1439], ["Ge", 0.0062, 0.9958, 0.0971], ["Ge", 0.2504, 0.251, 0.0935], ["Ge", 0.0054, 0.5025, 0.0942], ["Ge", 0.2531, 0.744, 0.0945], ["Ge", 0.5004, 0.0008, 0.0926], ["Ge", 0.7529, 0.247, 0.098], ["Ge", 0.4951, 0.5031, 0.0956], ["Ge", 0.7511, 0.7529, 0.0937], ["Ge", 0.1409, 0.3918, 0.0446], ["Ge", 0.3726, 0.1241, 0.0433], ["Ge", 0.1325, 0.8742, 0.0473], ["Ge", 0.3639, 0.6135, 0.042], ["Ge", 0.6198, 0.3662, 0.0537], ["Ge", 0.887, 0.1286, 0.0526], ["Ge", 0.6305, 0.8797, 0.0421], ["Ge", 0.8795, 0.6271, 0.0454], ["Ge", 0.02, 0.2494, 0.0074], ["Ge", 0.2685, 0.9774, 0.9951], ["Ge", 0.9896, 0.7737, 0.9991], ["Ge", 0.2636, 0.4828, 0.9783], ["Ge", 0.4973, 0.2599, 1.0], ["Ge", 0.7819, 0.0025, 0.0005], ["Ge", 0.5037, 0.7384, 0.0013], ["Ge", 0.7304, 0.5046, 0.0092], ["Be", 0.7503, 0.0678, 0.7299], ["O", 0.5121, 0.169, 0.6537], ["O", 0.8391, 0.1609, 0.7382], ["Hf", 0.4913, 0.7797, 0.6255], ["Hf", 0.9536, 0.9221, 0.9103], ["Be", 0.9114, 0.8095, 0.5614], ["O", 0.8001, 0.3481, 0.819], ["O", 0.3566, 0.538, 0.9313], ["O", 0.6924, 0.0956, 0.6012], ["O", 0.0406, 0.59, 0.6187], ["Hf", 0.1106, 0.4623, 0.8881], ["O", 0.3583, 0.3903, 0.4952], ["O", 0.8138, 0.9086, 0.8733], ["O", 0.0598, 0.8583, 0.8601], ["O", 0.7023, 0.6516, 0.5185], ["O", 0.8228, 0.4994, 0.5964], ["Hf", 0.6074, 0.5581, 0.7471], ["O", 0.5915, 0.2111, 0.959], ["Hf", 0.1656, 0.7227, 0.6028], ["O", 0.2073, 0.4165, 0.6873], ["O", 0.5202, 0.5165, 0.5395], ["O", 0.2427, 0.07, 0.8576], ["O", 0.9292, 0.4596, 0.8947], ["Be", 0.6773, 0.1652, 0.9229], ["O", 0.7913, 0.255, 0.9011], ["O", 0.1331, 0.641, 0.8664], ["Be", 0.4035, 0.8404, 0.9313], ["O", 0.781, 0.0758, 0.9472], ["O", 0.6798, 0.0403, 0.6878], ["Hf", 0.7463, 0.6388, 0.6391], ["O", 0.04, 0.7707, 0.9415], ["Hf", 0.433, 0.1016, 0.8609], ["O", 0.7917, 0.5224, 0.7663], ["O", 0.4902, 0.7604, 0.5555], ["Hf", 0.3887, 0.3509, 0.7751], ["O", 0.6608, 0.5408, 0.6845], ["Be", 0.5444, 0.4784, 0.5962], ["Be", 0.0322, 0.0888, 0.5669], ["O", 0.6663, 0.3334, 0.7195], ["O", 0.0376, 0.0639, 0.5171], ["O", 0.0529, 0.584, 0.7224], ["O", 0.0775, 0.2298, 0.6723], ["O", 0.4749, 0.8691, 0.7456], ["Be", 0.2183, 0.8204, 0.7687], ["Be", 0.5935, 0.4633, 0.8436], ["Be", 0.1488, 0.6879, 0.9237], ["O", 0.1333, 0.1654, 0.9823], ["O", 0.3192, 0.8199, 0.6053], ["Be", 0.0455, 0.3166, 0.8215], ["Be", 0.0227, 0.9303, 0.759], ["O", 0.2353, 0.722, 0.5355], ["O", 0.9287, 0.2855, 0.9599], ["Hf", 0.8164, 0.3353, 0.7488], ["O", 0.489, 0.9333, 0.6636], ["Hf", 0.1721, 0.1175, 0.7446], ["O", 0.8541, 0.2667, 0.627], ["O", 0.0434, 0.4555, 0.8135], ["O", 0.7497, 0.711, 0.9147], ["O", 0.4673, 0.6678, 0.7739], ["O", 0.4307, 0.4414, 0.6303], ["Be", 0.8111, 0.6097, 0.5499], ["Be", 0.7382, 0.7946, 0.8764], ["O", 0.2068, 0.9882, 0.9381], ["O", 0.3546, 0.8868, 0.5041], ["Be", 0.8227, 0.1373, 0.6064], ["O", 0.4948, 0.7259, 0.9379], ["Hf", 0.8707, 0.6912, 0.7482], ["O", 0.6125, 0.1088, 0.8792], ["O", 0.4134, 0.6688, 0.8578], ["O", 0.5892, 0.617, 0.6037], ["Be", 0.6203, 0.0878, 0.6437], ["Be", 0.9492, 0.2832, 0.6651], ["O", 0.2707, 0.5827, 0.6251], ["Be", 0.5717, 0.6472, 0.5502], ["O", 0.0275, 0.0516, 0.7784], ["O", 0.2743, 0.76, 0.9196], ["Hf", 0.2773, 0.6175, 0.817], ["O", 0.2531, 0.0996, 0.6804], ["O", 0.0627, 0.9816, 0.6607], ["O", 0.0925, 0.2821, 0.8673], ["O", 0.9181, 0.6768, 0.8186], ["O", 0.4588, 0.4614, 0.7183], ["O", 0.716, 0.1999, 0.5272], ["O", 0.2771, 0.7137, 0.7319], ["O", 0.8266, 0.1238, 0.8248], ["Hf", 0.478, 0.8209, 0.8175], ["O", 0.4182, 0.2667, 0.8355], ["Be", 0.9539, 0.5397, 0.5859], ["Be", 0.1091, 0.8798, 0.6881], ["Be", 0.1373, 0.6852, 0.7338], ["O", 0.8839, 0.6682, 0.6804], ["O", 0.9392, 0.3828, 0.7028], ["Be", 0.6421, 0.1098, 0.5529], ["O", 0.4527, 0.6892, 0.6829], ["O", 0.9947, 0.2684, 0.7775], ["O", 0.1141, 0.7506, 0.6717], ["O", 0.6402, 0.8182, 0.842], ["O", 0.151, 0.9104, 0.7375], ["O", 0.2088, 0.3598, 0.9322], ["Be", 0.4172, 0.7454, 0.7313], ["Hf", 0.542, 0.3381, 0.6719], ["O", 0.4148, 0.9158, 0.8857], ["O", 0.6655, 0.7957, 0.6519], ["O", 0.1376, 0.5635, 0.949], ["O", 0.517, 0.0008, 0.8142], ["Be", 0.7715, 0.3718, 0.6098], ["O", 0.4443, 0.2408, 0.7281], ["Hf", 0.6296, 0.8784, 0.7113], ["O", 0.8764, 0.8518, 0.5096], ["O", 0.6932, 0.554, 0.8535], ["Be", 0.0472, 0.7252, 0.8324], ["O", 0.7511, 0.4648, 0.9506], ["O", 0.7134, 0.9716, 0.7643], ["Hf", 0.6336, 0.5893, 0.9208], ["O", 0.2233, 0.3407, 0.6055], ["O", 0.8927, 0.8956, 0.9793], ["Hf", 0.8573, 0.5157, 0.8358], ["O", 0.543, 0.4427, 0.7971], ["O", 0.2925, 0.8305, 0.8137], ["Hf", 0.3856, 0.3695, 0.9003], ["Be", 0.1699, 0.3226, 0.6527], ["Be", 0.3592, 0.8041, 0.5524], ["O", 0.2485, 0.2008, 0.5291], ["O", 0.9213, 0.0481, 0.5949], ["Be", 0.8014, 0.2395, 0.8495], ["Be", 0.3754, 0.6609, 0.9097], ["Be", 0.3036, 0.4505, 0.6109], ["O", 0.9483, 0.5675, 0.5328], ["O", 0.5383, 0.036, 0.5349], ["O", 0.3576, 0.1916, 0.9154], ["O", 0.0269, 0.8408, 0.5871], ["O", 0.9296, 0.8478, 0.7447], ["O", 0.2695, 0.5014, 0.7633], ["O", 0.8666, 0.3671, 0.4967], ["Hf", 0.2311, 0.9026, 0.8744], ["O", 0.395, 0.8867, 0.9812], ["O", 0.3237, 0.0638, 0.7621], ["Be", 0.0167, 0.6383, 0.6692], ["O", 0.8318, 0.7171, 0.5826], ["O", 0.1349, 0.128, 0.5968], ["O", 0.2789, 0.4599, 0.8517], ["Be", 0.9943, 0.9505, 0.6177], ["O", 0.9938, 0.09, 0.9114], ["Be", 0.2103, 0.2261, 0.5763], ["Be", 0.8481, 0.3739, 0.928], ["Be", 0.9222, 0.1389, 0.7824], ["Hf", 0.1714, 0.1721, 0.915], ["Hf", 0.3269, 0.5568, 0.6911], ["Hf", 0.6959, 0.0006, 0.8317], ["Hf", 0.0949, 0.4104, 0.7422], ["Be", 0.1296, 0.104, 0.6485], ["O", 0.6956, 0.7264, 0.7439], ["O", 0.126, 0.7189, 0.7864], ["O", 0.6362, 0.3769, 0.6139], ["O", 0.2162, 0.2823, 0.7654], ["O", 0.5442, 0.4397, 0.891], ["O", 0.4053, 0.3691, 0.9749], ["Be", 0.8843, 0.1719, 0.9296], ["O", 0.6162, 0.6072, 0.9914], ["Hf", 0.4134, 0.0726, 0.7021]]}, "definitions": "The barrier for holes is the channel's valence edge less the insulator's, and that for electrons is the insulator's conduction edge less the channel's. By our own rule, the glass's valence edge passes over one filled level for every 20 anions, which in oxides usually puts it 0.2 to 0.7 eV under the highest, and with nitrogen can put it further. Its conduction edge passes over up to as many empty levels that are spread over fewer than ten atoms.", "run_times": ["r²SCAN and HSE06 on the channel's crystal in our DFT code (8 atoms): 44 s on 16 vCPUs (Intel Xeon).", "melt, quench and vibrations of the glass with PET-MAD, 6 runs (120 atoms): 1,316 to 4,186 s each on 4 vCPUs (AMD EPYC, Intel Xeon).", "r²SCAN relaxation of the glass in our DFT code, 6 runs (120 atoms): 196 to 1,055 s each on 16 vCPUs (AMD EPYC, Intel Xeon).", "levels of the glass in our DFT code, once with HSE06 and twice with dielectric-dependent PBE0, 6 runs (120 atoms): 458 to 954 s each on 16 vCPUs (AMD EPYC, Intel Xeon).", "melt and quench of the insulator on the channel with PET-MAD, 10 runs (248 atoms): 829 to 1,494 s each on 16 vCPUs (AMD EPYC, Intel Xeon).", "r²SCAN relaxation of the stack in our DFT code, 10 runs (248 atoms): 217 to 675 s each on 16 vCPUs (AMD EPYC, Intel Xeon)."]}